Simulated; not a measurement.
{"series": "Loss of X from GeX2 as a radical, in the gas", "what_changes": "the ligand X", "about": "These values are gathered from the members' own records, and the series may have further members that aren't given here. A pair of members is compared in the methods that have both. The methods disagree on it if two put it in opposite orders, each by more than any stated margin, and it's otherwise too close to tell if one is within that margin. Signs are counted likewise. A percentage is null where the mean size is within the margin. Agreement between methods doesn't show that they're right.", "quantities": [{"quantity": "the reaction's enthalpy at 298 K, in kJ/mol", "methods_and_checks": ["Single points, in Gaussian bases, on PBE0-D3(BJ) structures, with shared vibrational and spin–orbit terms. CCSD(T) is in a triple-zeta basis, with MP2's correction to quadruple zeta. A member may never have been made. The check that follows covers only the members that are marked as within it. On 36 measured main-group bond enthalpies (nearly all to H, halogens or alkyls, and none of them to Ga or In), ωB97M-V is off by a mean of 10 kJ/mol (3.1%), and passes the marks that were set beforehand."], "members": [{"member": "GeCp2 (X = Cp)", "ωB97M-V": 271.7, "PBE0-D3(BJ)": 271.4, "r²SCAN-D4": 258.2, "ωB97M(2)": 286.0, "CCSD(T)": 275.9}, {"member": "Ge(MeCp)2 (X = MeCp, methylcyclopentadienyl)", "ωB97M-V": 259.5, "PBE0-D3(BJ)": 257.7, "r²SCAN-D4": 243.4, "ωB97M(2)": 275.1, "CCSD(T)": 267.2}, {"member": "Ge(EtCp)2 (X = EtCp, ethylcyclopentadienyl)", "ωB97M-V": 263.4, "PBE0-D3(BJ)": 260.5, "r²SCAN-D4": 246.9, "ωB97M(2)": 278.1, "CCSD(T)": 269.8}, {"member": "Ge(iPrCp)2 (X = iPrCp, isopropylcyclopentadienyl)", "ωB97M-V": 266.4, "PBE0-D3(BJ)": 263.0, "r²SCAN-D4": 248.4, "ωB97M(2)": 279.9, "CCSD(T)": 271.7}, {"member": "Ge(C5Me5)2 (X = C5Me5, pentamethylcyclopentadienyl)", "ωB97M-V": 241.6, "PBE0-D3(BJ)": 237.5, "r²SCAN-D4": 220.6, "ωB97M(2)": 260.0}, {"member": "Ge(allyl)2 (X = allyl, allyl)", "note": "The DFT code warned of allyl in CCSD(T) (reference not lowest), so that method's value is less sure.", "ωB97M-V": 201.0, "PBE0-D3(BJ)": 191.8, "r²SCAN-D4": 176.3, "ωB97M(2)": 210.6, "CCSD(T)": 203.7}, {"member": "GeH2 (X = H)", "note": "It's within the check.", "ωB97M-V": 286.2, "PBE0-D3(BJ)": 277.9, "r²SCAN-D4": 281.8, "ωB97M(2)": 288.3, "CCSD(T)": 288.0}, {"member": "GeMe2 (X = Me)", "note": "It's within the check. In PBE0-D3(BJ), GeMe2 keeps 1 stray imaginary mode, of up to 72i cm⁻¹, which pushing the atoms that way didn't remove.", "ωB97M-V": 266.8, "PBE0-D3(BJ)": 261.7, "r²SCAN-D4": 248.3, "ωB97M(2)": 271.7, "CCSD(T)": 265.2}, {"member": "GeEt2 (X = Et)", "note": "It's within the check.", "ωB97M-V": 254.4, "PBE0-D3(BJ)": 247.4, "r²SCAN-D4": 234.2, "ωB97M(2)": 261.4, "CCSD(T)": 256.7}, {"member": "GeF2 (X = F)", "note": "It's within the check.", "ωB97M-V": 548.2, "PBE0-D3(BJ)": 536.4, "r²SCAN-D4": 550.4, "ωB97M(2)": 551.2, "CCSD(T)": 545.4}, {"member": "GeCl2 (X = Cl)", "note": "It's within the check.", "ωB97M-V": 395.5, "PBE0-D3(BJ)": 396.4, "r²SCAN-D4": 401.0, "ωB97M(2)": 395.9, "CCSD(T)": 387.1}, {"member": "GeBr2 (X = Br)", "note": "It's within the check.", "ωB97M-V": 321.2, "PBE0-D3(BJ)": 334.6, "r²SCAN-D4": 339.1, "ωB97M(2)": 332.6, "CCSD(T)": 327.3}, {"member": "GeI2 (X = I)", "note": "It's within the check. GeI has a degenerate ground state, whose spin–orbit lowering (about 9 kJ/mol to first order) is treated only roughly, and may be missed in part or wholly. Every method shares that error.", "ωB97M-V": 240.2, "PBE0-D3(BJ)": 260.2, "r²SCAN-D4": 259.2, "ωB97M(2)": 255.9, "CCSD(T)": 251.8}, {"member": "Ge(NH2)2 (X = NH2, amido)", "ωB97M-V": 354.2, "PBE0-D3(BJ)": 345.5, "r²SCAN-D4": 340.0, "ωB97M(2)": 360.6, "CCSD(T)": 350.3}, {"member": "Ge(NMe2)2 (X = NMe2, dimethylamido)", "ωB97M-V": 282.4, "PBE0-D3(BJ)": 272.2, "r²SCAN-D4": 263.9, "ωB97M(2)": 292.4, "CCSD(T)": 287.0}, {"member": "Ge(NEtMe)2 (X = NEtMe, ethylmethylamido)", "ωB97M-V": 283.5, "PBE0-D3(BJ)": 272.9, "r²SCAN-D4": 264.6, "ωB97M(2)": 293.9, "CCSD(T)": 289.1}, {"member": "Ge(NEt2)2 (X = NEt2, diethylamido)", "ωB97M-V": 274.3, "PBE0-D3(BJ)": 263.5, "r²SCAN-D4": 254.8, "ωB97M(2)": 284.8, "CCSD(T)": 280.9}, {"member": "Ge(hmds)2 (X = hmds, bis(trimethylsilyl)amido)", "ωB97M-V": 350.4, "PBE0-D3(BJ)": 338.8, "r²SCAN-D4": 324.0, "ωB97M(2)": 355.8}, {"member": "Ge(OH)2 (X = OH, hydroxo)", "ωB97M-V": 443.5, "PBE0-D3(BJ)": 433.2, "r²SCAN-D4": 438.8, "ωB97M(2)": 451.2, "CCSD(T)": 444.1}, {"member": "Ge(OMe)2 (X = OMe, methoxo)", "ωB97M-V": 379.6, "PBE0-D3(BJ)": 365.9, "r²SCAN-D4": 367.2, "ωB97M(2)": 390.8, "CCSD(T)": 388.7}, {"member": "Ge(OEt)2 (X = OEt, ethoxo)", "ωB97M-V": 381.2, "PBE0-D3(BJ)": 366.7, "r²SCAN-D4": 368.2, "ωB97M(2)": 393.0, "CCSD(T)": 391.9}, {"member": "Ge(OiPr)2 (X = OiPr, isopropoxo)", "ωB97M-V": 389.8, "PBE0-D3(BJ)": 375.2, "r²SCAN-D4": 376.2, "ωB97M(2)": 400.5, "CCSD(T)": 398.2}, {"member": "Ge(OtBu)2 (X = OtBu, tert-butoxo)", "ωB97M-V": 384.0, "PBE0-D3(BJ)": 368.8, "r²SCAN-D4": 368.6, "ωB97M(2)": 393.8, "CCSD(T)": 392.0}, {"member": "Ge(OAc)2 (X = OAc, acetato)", "note": "The DFT code warned of OAc in CCSD(T) (other roots, reference not lowest), so that method's value is less sure.", "ωB97M-V": 412.4, "PBE0-D3(BJ)": 384.4, "r²SCAN-D4": 373.3, "ωB97M(2)": 412.1, "CCSD(T)": 406.8}, {"member": "Ge(acac)2 (X = acac, acetylacetonato)", "ωB97M-V": 348.6, "PBE0-D3(BJ)": 330.3, "r²SCAN-D4": 333.2, "ωB97M(2)": 351.5, "CCSD(T)": 334.8}, {"member": "Ge(tfac)2 (X = tfac, trifluoroacetylacetonato)", "ωB97M-V": 337.5, "PBE0-D3(BJ)": 318.4, "r²SCAN-D4": 323.1, "ωB97M(2)": 341.6, "CCSD(T)": 329.1}, {"member": "Ge(hfac)2 (X = hfac, hexafluoroacetylacetonato)", "ωB97M-V": 320.0, "PBE0-D3(BJ)": 305.6, "r²SCAN-D4": 311.3, "ωB97M(2)": 325.1}, {"member": "Ge(thd)2 (X = thd, 2,2,6,6-tetramethyl-3,5-heptanedionato)", "ωB97M-V": 369.7, "PBE0-D3(BJ)": 349.2, "r²SCAN-D4": 348.8, "ωB97M(2)": 370.0}, {"member": "Ge(acnac)2 (X = acnac, 4-methylamino-3-penten-2-onato)", "ωB97M-V": 305.5, "PBE0-D3(BJ)": 286.6, "r²SCAN-D4": 285.8, "ωB97M(2)": 312.8, "CCSD(T)": 305.0}, {"member": "Ge(nacnac)2 (X = nacnac, N,N'-dimethyl-2,4-pentanediiminato)", "note": "In ωB97M-V, Ge(nacnac)2 is a mixture of spins (⟨S²⟩ is 1.03, against 0.00 for a pure singlet), and its energy isn't corrected for that. In ωB97M-V the triplet of Ge(nacnac)2 is only 2 kJ/mol higher, which is too little to be sure of its spin.", "ωB97M-V": 125.3, "PBE0-D3(BJ)": 141.3, "r²SCAN-D4": 126.4, "ωB97M(2)": 132.5}, {"member": "Ge(Me-amd)2 (X = Me-amd, N,N'-dimethylacetamidinato)", "note": "The DFT code warned of Me-amd in CCSD(T) (reference not lowest), so that method's value is less sure.", "ωB97M-V": 295.8, "PBE0-D3(BJ)": 282.7, "r²SCAN-D4": 274.3, "ωB97M(2)": 305.8, "CCSD(T)": 296.9}, {"member": "Ge(iPr-fmd)2 (X = iPr-fmd, N,N'-diisopropylformamidinato)", "ωB97M-V": 304.8, "PBE0-D3(BJ)": 288.1, "r²SCAN-D4": 278.5, "ωB97M(2)": 311.7}, {"member": "Ge(iPr-amd)2 (X = iPr-amd, N,N'-diisopropylacetamidinato)", "ωB97M-V": 297.8, "PBE0-D3(BJ)": 281.3, "r²SCAN-D4": 269.5, "ωB97M(2)": 304.0}, {"member": "Ge(guan)2 (X = guan, N,N'-diisopropyl-2-dimethylamidoguanidinato)", "ωB97M-V": 294.6, "PBE0-D3(BJ)": 275.9, "r²SCAN-D4": 262.8, "ωB97M(2)": 299.3}, {"member": "Ge(triaz)2 (X = triaz, 1,3-diisopropyltriazenido)", "ωB97M-V": 287.1, "PBE0-D3(BJ)": 263.8, "r²SCAN-D4": 251.6, "ωB97M(2)": 293.8}, {"member": "Ge(dmae)2 (X = dmae, 2-dimethylaminoethoxo)", "ωB97M-V": 400.6, "PBE0-D3(BJ)": 369.5, "r²SCAN-D4": 358.7, "ωB97M(2)": 407.7, "CCSD(T)": 408.9}, {"member": "Ge(dmap)2 (X = dmap, 1-dimethylamino-2-propoxo)", "ωB97M-V": 404.8, "PBE0-D3(BJ)": 372.8, "r²SCAN-D4": 361.5, "ωB97M(2)": 411.3, "CCSD(T)": 412.9}, {"member": "Ge(dmamp)2 (X = dmamp, 1-dimethylamino-2-methyl-2-propoxo)", "ωB97M-V": 405.0, "PBE0-D3(BJ)": 370.6, "r²SCAN-D4": 358.9, "ωB97M(2)": 411.4}, {"member": "Ge(mmp)2 (X = mmp, 1-methoxy-2-methyl-2-propoxo)", "ωB97M-V": 406.5, "PBE0-D3(BJ)": 378.6, "r²SCAN-D4": 376.3, "ωB97M(2)": 413.9, "CCSD(T)": 413.3}, {"member": "Ge(dmp)2 (X = dmp, 3-dimethylaminopropyl)", "ωB97M-V": 281.0, "PBE0-D3(BJ)": 266.5, "r²SCAN-D4": 253.4, "ωB97M(2)": 286.4, "CCSD(T)": 280.4}], "agreement": {"margin": 4.0, "all methods": {"on_each_member's_sign": {"agree": 40, "disagree": 0}, "on_each_pair's_order": {"agree": 681, "disagree": 45, "too_close_to_tell": 54}}, "PBE0-D3(BJ) against ωB97M-V": {"on_each_member's_sign": {"agree": 40, "disagree": 0}, "on_each_pair's_order": {"agree": 706, "disagree": 13, "too_close_to_tell": 61}, "mean_difference": -11.8, "mean_absolute_difference_as_percent_of_the_mean_size": 4.4, "mean_absolute_difference_in_changes_between_members_as_percent_of_their_mean_size": 15.3}, "r²SCAN-D4 against ωB97M-V": {"on_each_member's_sign": {"agree": 40, "disagree": 0}, "on_each_pair's_order": {"agree": 702, "disagree": 34, "too_close_to_tell": 44}, "mean_difference": -17.9, "mean_absolute_difference_as_percent_of_the_mean_size": 6.2, "mean_absolute_difference_in_changes_between_members_as_percent_of_their_mean_size": 18.8}, "ωB97M(2) against ωB97M-V": {"on_each_member's_sign": {"agree": 40, "disagree": 0}, "on_each_pair's_order": {"agree": 738, "disagree": 1, "too_close_to_tell": 41}, "mean_difference": 7.96, "mean_absolute_difference_as_percent_of_the_mean_size": 2.5, "mean_absolute_difference_in_changes_between_members_as_percent_of_their_mean_size": 5.9}, "CCSD(T) against ωB97M-V": {"on_each_member's_sign": {"agree": 30, "disagree": 0}, "on_each_pair's_order": {"agree": 410, "disagree": 5, "too_close_to_tell": 20}, "mean_difference": 2.68, "mean_absolute_difference_as_percent_of_the_mean_size": 1.7, "mean_absolute_difference_in_changes_between_members_as_percent_of_their_mean_size": 8.2}}}, {"quantity": "the length of the bond that breaks, in Å", "methods_and_checks": ["Relaxed in PBE0-D3(BJ), in the DFT code. On 33 measured gas-phase bond lengths, PBE0-D3(BJ) is off by a mean of 0.009 Å (0.5%), and passes the marks that were set beforehand."], "members": [{"member": "GeH2 (X = H)", "PBE0-D3(BJ)": 1.589}, {"member": "GeMe2 (X = Me)", "PBE0-D3(BJ)": 1.991}, {"member": "GeEt2 (X = Et)", "PBE0-D3(BJ)": 1.995}, {"member": "GeF2 (X = F)", "PBE0-D3(BJ)": 1.742}, {"member": "GeCl2 (X = Cl)", "PBE0-D3(BJ)": 2.182}, {"member": "GeBr2 (X = Br)", "PBE0-D3(BJ)": 2.337}, {"member": "GeI2 (X = I)", "PBE0-D3(BJ)": 2.554}, {"member": "Ge(NH2)2 (X = NH2, amido)", "PBE0-D3(BJ)": 1.824}, {"member": "Ge(NMe2)2 (X = NMe2, dimethylamido)", "PBE0-D3(BJ)": 1.842}, {"member": "Ge(NEtMe)2 (X = NEtMe, ethylmethylamido)", "PBE0-D3(BJ)": 1.842}, {"member": "Ge(NEt2)2 (X = NEt2, diethylamido)", "PBE0-D3(BJ)": 1.846}, {"member": "Ge(hmds)2 (X = hmds, bis(trimethylsilyl)amido)", "PBE0-D3(BJ)": 1.878}, {"member": "Ge(OH)2 (X = OH, hydroxo)", "PBE0-D3(BJ)": 1.797}, {"member": "Ge(OMe)2 (X = OMe, methoxo)", "PBE0-D3(BJ)": 1.793}, {"member": "Ge(OEt)2 (X = OEt, ethoxo)", "PBE0-D3(BJ)": 1.794}, {"member": "Ge(OiPr)2 (X = OiPr, isopropoxo)", "PBE0-D3(BJ)": 1.793}, {"member": "Ge(OtBu)2 (X = OtBu, tert-butoxo)", "PBE0-D3(BJ)": 1.8}]}]}